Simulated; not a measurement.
{"formula": "SrCuAg", "space_group": "I-4m2", "property": "optical response and colour of a metal", "method": {"name": "r²SCAN", "program": "dft", "known_error": "In our tests on 21 metals, its reflectance near 633 nm missed the measured one by 4 percentage points in the median, but by 19 to 28 in copper, TiN and AuAl₂, and in an earlier test by 38 in VN."}, "notes": ["The spectrum is that of independent particles, without local fields or spin–orbit coupling. The free electrons' damping isn't calculated, but taken as 0.1 eV. The transitions between bands are smeared by 0.1 eV, and their lifetimes, which would smooth peaks and dips, are left out.", "A reflectance is a flat surface's at normal incidence, and the colour is that of its mirror reflection in daylight. They and ε are means over polarisations. The film is free-standing and has that mean ε, and the sunlight is AM1.5G. The sphere is far smaller than the wavelength, and a value for a range is a mean over photon energy.", "r²SCAN puts the filled d bands of Cu and Ag too high, so any transitions from them begin too low, in a true metal by some tenths of an eV.", "The lowest plasmon is taken as the first energy at which ε₁ rises through zero with an ε₂ under 2, or under 5 if that zero is sharp. The strongest peak of energy loss can lie far higher."], "structure": {"cell": {"a": 4.335, "c": 15.768}, "sites": [["Sr", "2a", 0, 0, 0], ["Sr", "2c", 0, 0.5, 0.25], ["Cu", "4e", 0, 0, 0.4246], ["Ag", "4f", 0, 0.5, 0.6627]], "relaxed_in": "r²SCAN", "starting_structure": "a calculated one from the Alexandria database"}, "values": {"unscreened_plasma_energy_of_free_electrons_eV": 4.27, "least_unscreened_plasma_energy_over_polarisations_eV": 3.82, "polarisation_of_plasmon_and_onset": "along c", "lowest_plasmon_eV": 6.22, "interband_onset_eV": null, "reflectance_percent": {"450 nm": 58, "550 nm": 64, "633 nm": 64, "650 nm": 64}, "permittivity_at_633_nm": {"ε1": -8.7, "ε2": 14}, "interband_ε2": {"0.5 eV": 47, "0.75 eV": 27, "1 eV": 25, "1.25 eV": 19, "1.5 eV": 16, "2 eV": 13, "3 eV": 5.1, "5 eV": 2.5}, "plasmonic_quality_−ε1/ε2_at_633_nm": 0.61, "colour_CIELAB": {"L*": 84, "a*": -2, "b*": 5, "C*": 5}, "sunlight_absorbed_by_an_opaque_piece_percent": 36, "daylight_through_a_10_nm_film_percent": 36, "width_of_hyperbolic_range_eV": 0.0, "absorption_of_a_small_sphere_in_water_um2_per_um3": {"400 to 700 nm": 32, "700 to 1350 nm": 6.4}, "mean_interband_ε2_from_800_to_2500_nm": 24}, "ground_state": {"method": "r²SCAN", "program": "dft", "energy_above_hull_meV_per_atom": 64, "magnetic_order": "none"}, "notes_on_the_results": {"notes": ["The free electrons' plasma energy is 4.27 eV (3.8 across c and 5.1 along c). The plasmon is given for light polarised along c, where the crystal conducts best. That polarisation's ε₁ first rises through zero at 5.63 eV, but with an ε₂ of 2.1 that is too damped to count as a plasmon. With such a loss a zero counts only if its width is under a fifth of its energy, and this one's width is more than that energy. The lowest zero that is sharp, or has little loss, is the plasmon at 6.22 eV. By axis, the lowest plasmons are: none under 8 eV (a zero at 6.28 eV is too damped) across c and 6.22 eV (a zero at 5.63 eV is too damped) along c.", "For light polarised along c, the ε₂ of the transitions between bands is already over 1 at 0.3 eV, the lowest energy that is looked at, so no onset is given. A clear window, in which it stays under 1 just above the plasmon, is looked for only where the plasmon lies under 5 eV.", "At 633 nm, by axis, ε is −6.6 + 16i across c and −13 + 11i along c. Depending on the polarisation, it reflects 59% across c and 72% along c, a contrast of 13 points.", "Between 0.5 and 5 eV, a small sphere of it in water absorbs with its most prominent peak at 4.18 eV, where its cross-section for each volume is 113 μm² per μm³ and ε is −2.7 + 2.6i for the polarisation that absorbs most. The sphere's plasmon needs ε₁ near −3.5 and a small ε₂.", "From 6.38 eV to 6.96 eV, ε₁ is negative for one polarisation and positive for another, and that is the widest of several such stretches. But to count as hyperbolic it has to be larger in size than ε₂ in both, and no such range is 0.05 eV wide. Within that stretch it comes nearest at 6.57 eV, where ε is 0.20 + 2.2i across c and −0.19 + 2.0i along c."]}, "run_times": {"this_property": ["r²SCAN single point with independent-particle optics (6 atoms, 400 k-points, 200-point k-mesh for the optics, 101 bands, k·p interpolation between the k-points): 89 s on 4 vCPUs (Intel Xeon)."]}}